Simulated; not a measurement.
{"conductor": "RuAl (CsCl type)", "space_group": "Pm-3m (221)", "shape": "a free-standing (110) film", "atoms_in_the_bare_cut's_repeat": "Al5Ru5", "cover_on_the_upper_face": "N", "nominal_thickness_nm_at_r²SCAN's_lattice": 1.05, "series": ["The (110) films of RuAl (CsCl type), with N on the upper face", "Covers on the 1.05 nm (110) film of RuAl (CsCl type)"], "about": "The ballistic conductance counts the channels that are open along the current, with the atoms at rest. It's the most that this perfect periodic structure could pass, with ideal contacts, and isn't a resistivity: a real line conducts far less once it's longer than a mean free path, and roughness can scatter its surface's states most.", "method": "Plane-wave PAW DFT in VASP, in r²SCAN, PBEsol and RPBE, at 450 eV, with the datasets N, Al and Ru_pv, about 13 Å of vacuum and no dipole correction. The structure is r²SCAN's, and in PBEsol and RPBE it's scaled evenly to that method's own bulk volume, without being relaxed again. The self-consistent run, which gives the work function, has a Gaussian smearing of 0.06 eV, and k-points that span 60 Å or more. In its fixed potential we took the bands and their slopes at 176 k-points in r²SCAN. Our own script then continued each level linearly across its cell of that mesh, found the chemical potential at 300 K, and averaged the number of open channels over the electrons' energies. The bulk's values are calculated likewise, along the same direction. The nominal thickness is that of a layer that holds the conductor's atoms at the bulk's mean volume for an atom. The adsorption energy is over the bare film and half of a molecule of N2, at 0 K and with no zero-point energy, so a negative one binds. 1 fΩ m² is 10⁻¹⁵ Ω m², and one quantum is 77.5 µS.", "structure_found_by": "It's a flat cut through the crystal. It keeps r²SCAN's bulk lattice along its plane, in the shortest repeat. PBEsol relaxed all its atoms, both as cut and from a shaken start with no symmetry. The shaken one ended no lower, to within 5 meV, so r²SCAN then relaxed the other. Longer repeats and other packings weren't searched, so it needn't be the lowest form, and a real film might reconstruct or break up. One N atom in each repeat was then set on the upper face at 6 places in turn, and the whole film was shaken and relaxed in PBEsol. Those ended up to 0.94 eV apart, and r²SCAN relaxed the lowest, in any symmetry that it nearly had and that cost it no energy. Other coverages, other orders and starts beneath the face weren't tried. The cover has one atom in each repeat of the bare film, or 7.9 per nm². It's perfectly ordered, so it changes the bands but scatters nothing. Its atoms lie 3.0 Å apart, in rows that are 4.2 Å apart and run at 0° to [001] and 90° to [1-10]. r²SCAN's relaxation has 0.1 eV of smearing, and k-points that span 40 Å or more. With those it also tried a start with parallel moments and one with mixed signs. The cell is 0.005 eV lower with moments, so it was relaxed again with them, and the other methods start from those. Each method's final run also started from larger moments, whose state is taken, with no further relaxation, if it's over 3 meV lower. Another magnetic order may be lower still. The bare film, with which it's compared, is magnetic.", "tests": "Our sums gave free electrons' exact conductance within 1% in one, two and three dimensions, but they can miscount at a node or a small gap, usually upwards, unless the mesh there is very fine. Several metals' bulk conductances are within about 1% of those that a second code, our DFT code, gave by another method, and CoSi's and CuAl2's within 3%. A finer mesh moved most tested bulks' by at most about 1%. In seven films, of Cu, Ru, Mo, NiAl, MoP, CoSi and NbAs, a cutoff of 600 eV, 5 Å more vacuum, denser k-points or a finer mesh for the bands moved r²SCAN's conductance by at most 1.1%, its excess energy by 0.4% and its work function by 0.03 eV (0.7%). ", "lab_check": "The conductance hasn't been checked against measurements. The work functions missed our check, on 24 clean faces of ten elements, in films of 1.5 nm or more, against Derry, Kern and Worth's recommended values (as arXiv:1902.07811 quotes them). On average r²SCAN's were 0.28 eV (5.9%) off, PBEsol's 0.20 eV (4.2%) and RPBE's 0.41 eV (8.7%), mostly too low, where our mark was 5%. Their changes between faces were 38 to 43% off, against a mark of 35%, though about 89% had the right sign.", "doubts": ["Some of these results are doubtful; see the notes after them."], "results": {"r²SCAN": {"ballistic_conductance_along": {"[001]": {"in_quanta_of_2e2_over_h_per_nm_of_width": 12.0, "per_area_of_the_cross_section_per_fOhm_m2": 0.883, "the_bulk's_per_fOhm_m2": 1.27, "over_the_bulk's": 0.697, "over_the_bare_film's": 0.785, "quanta_with_the_chemical_potential_shifted_by_eV": {"-0.2": 12.4, "-0.1": 12.9, "+0.1": 11.1, "+0.2": 9.47}, "percent_in_the_up_spin": 50, "conductivity_over_the_bulk's_if_all_states_had_one_lifetime": 0.453}, "[1-10]": {"in_quanta_of_2e2_over_h_per_nm_of_width": 7.26, "per_area_of_the_cross_section_per_fOhm_m2": 0.533, "the_bulk's_per_fOhm_m2": 1.36, "over_the_bulk's": 0.392, "over_the_bare_film's": 0.582, "quanta_with_the_chemical_potential_shifted_by_eV": {"-0.2": 9.49, "-0.1": 8.82, "+0.1": 6.02, "+0.2": 5.05}, "percent_in_the_up_spin": 44, "conductivity_over_the_bulk's_if_all_states_had_one_lifetime": 0.214}}, "density_of_states_at_the_chemical_potential_per_eV_and_atom_of_the_conductor": 0.775, "the_bulk's_density_of_states": 0.773, "mean_of_the_two_faces'_work_functions_eV": 5.25, "adsorption_energy_eV_per_atom": -0.18, "moments_in_the_atoms'_spheres_muB": {"least": -0.02, "most": 0.44, "sum": 0.74}}, "PBEsol": {"lengths_scaled_by": 0.9978, "ballistic_conductance_along": {"[001]": {"in_quanta_of_2e2_over_h_per_nm_of_width": 12.3, "per_area_of_the_cross_section_per_fOhm_m2": 0.904, "the_bulk's_per_fOhm_m2": 1.28, "over_the_bulk's": 0.706, "over_the_bare_film's": 0.772, "quanta_with_the_chemical_potential_shifted_by_eV": {"-0.2": 13.4, "-0.1": 12.5, "+0.1": 11.9, "+0.2": 9.84}, "conductivity_over_the_bulk's_if_all_states_had_one_lifetime": 0.421}, "[1-10]": {"in_quanta_of_2e2_over_h_per_nm_of_width": 7.29, "per_area_of_the_cross_section_per_fOhm_m2": 0.537, "the_bulk's_per_fOhm_m2": 1.37, "over_the_bulk's": 0.392, "over_the_bare_film's": 0.582, "quanta_with_the_chemical_potential_shifted_by_eV": {"-0.2": 9.33, "-0.1": 8.24, "+0.1": 6.15, "+0.2": 4.91}, "conductivity_over_the_bulk's_if_all_states_had_one_lifetime": 0.193}}, "density_of_states_at_the_chemical_potential_per_eV_and_atom_of_the_conductor": 0.89, "the_bulk's_density_of_states": 0.794, "mean_of_the_two_faces'_work_functions_eV": 5.24, "adsorption_energy_eV_per_atom": -0.33, "moments_in_the_atoms'_spheres_muB": "none"}, "RPBE": {"lengths_scaled_by": 1.0125, "ballistic_conductance_along": {"[001]": {"in_quanta_of_2e2_over_h_per_nm_of_width": 12.1, "per_area_of_the_cross_section_per_fOhm_m2": 0.875, "the_bulk's_per_fOhm_m2": 1.24, "over_the_bulk's": 0.705, "over_the_bare_film's": 0.782, "quanta_with_the_chemical_potential_shifted_by_eV": {"-0.2": 13.9, "-0.1": 12.1, "+0.1": 11.1, "+0.2": 9.78}, "conductivity_over_the_bulk's_if_all_states_had_one_lifetime": 0.413}, "[1-10]": {"in_quanta_of_2e2_over_h_per_nm_of_width": 7.39, "per_area_of_the_cross_section_per_fOhm_m2": 0.536, "the_bulk's_per_fOhm_m2": 1.33, "over_the_bulk's": 0.404, "over_the_bare_film's": 0.591, "quanta_with_the_chemical_potential_shifted_by_eV": {"-0.2": 9.55, "-0.1": 8.16, "+0.1": 5.77, "+0.2": 4.81}, "conductivity_over_the_bulk's_if_all_states_had_one_lifetime": 0.196}}, "density_of_states_at_the_chemical_potential_per_eV_and_atom_of_the_conductor": 0.983, "the_bulk's_density_of_states": 0.855, "mean_of_the_two_faces'_work_functions_eV": 5.06, "adsorption_energy_eV_per_atom": 0.15, "moments_in_the_atoms'_spheres_muB": "none"}}, "agreement_on_the_conductance_per_area": {"[001]": {"range_across_methods_as_percent_of_their_mean": 3, "it_is": "below the bulk's in every method"}, "[1-10]": {"range_across_methods_as_percent_of_their_mean": 1, "it_is": "below the bulk's in every method"}}, "inside_the_film": {"about": "In r²SCAN. The shares of the conductance along [001] weigh each state by its projections on the atoms' spheres, which favour d orbitals.", "layers": 5, "spacings_of_the_top_layers_in_the_bulk_and_here_A": [[2.109, 2.163], [2.109, 2.099], [2.109, 2.105]], "the_cover": {"atoms_per_nm2": 7.9, "height_over_the_conductor's_highest_atom_A": 1.0, "bonds_within_1.25_times_its_shortest_A": {"Al": [1.9], "Ru": [1.91, 1.91]}, "percent_of_the_conductance": 6.8}, "percent_of_the_conductance_by_layer_from_the_top": [["AlRu", 17.7], ["AlRu", 12.9], ["AlRu", 16.2], ["AlRu", 22.6], ["AlRu", 23.8]]}, "structure_in_r²SCAN": {"repeat_A": [[2.983, 0.0, 0.0], [0.0, 4.2186, 0.0]], "currents'_directions": {"[001]": [1.0, 0.0, 0.0], "[1-10]": [0.0, 1.0, 0.0]}, "atoms_A": [["Al", 1.495, 2.265, 7.558], ["Ru", 0.004, 0.158, 7.518], ["Al", 1.495, 0.126, 9.618], ["Ru", 0.004, 2.231, 9.643], ["Al", 1.495, 2.25, 11.753], ["Ru", 0.004, 0.141, 11.717], ["Al", 1.495, 0.112, 13.746], ["Ru", 0.004, 2.223, 13.922], ["Al", 1.495, 2.289, 15.93], ["Ru", 0.004, 0.122, 16.065], ["N", 1.495, 0.765, 17.07]], "their_moments_muB": [-0.01, 0.43, -0.01, 0.15, 0.0, 0.01, 0.0, 0.02, 0.0, 0.08, 0.03]}, "notes_on_the_results": {"doubts": ["It has moments in r²SCAN, unlike the bulk in these runs. r²SCAN tends to overestimate a metal's moments, so they may be too large or spurious.", "The methods differ by over half on the largest moment, which is part of their spread."]}, "run_times": ["r²SCAN relaxation of a bulk crystal, in VASP (2 atoms): 20 s on 16 vCPUs (AMD EPYC).", "r²SCAN bands of a bulk crystal, in VASP (2 atoms): 431 s on 16 vCPUs (Intel Xeon).", "PBEsol relaxation of a bulk crystal, in VASP, 2 runs (2 atoms): 6 to 12 s each on 16 vCPUs (AMD EPYC, Intel Xeon).", "PBEsol bands of a bulk crystal, in VASP (2 atoms): 132 s on 16 vCPUs (Intel Xeon).", "RPBE relaxation of a bulk crystal, in VASP, 2 runs (2 atoms): 7 to 16 s each on 16 vCPUs (AMD EPYC).", "RPBE bands of a bulk crystal, in VASP (2 atoms): 176 s on 16 vCPUs (Intel Xeon).", "PBEsol relaxation of a film, in VASP, 9 runs (10 to 11 atoms): 90 to 1,708 s each on 16 vCPUs (AMD EPYC).", "r²SCAN relaxation of a film, in VASP, 4 runs (10 to 11 atoms): 289 to 1,160 s each on 16 vCPUs (AMD EPYC, Intel Xeon).", "r²SCAN single point of a film, in VASP, 7 runs (10 to 11 atoms): 436 to 1,303 s each on 16 vCPUs (AMD EPYC, Intel Xeon).", "r²SCAN bands of a film, in VASP, 2 runs (10 to 11 atoms): 1,843 to 3,180 s each on 16 vCPUs (AMD EPYC, Intel Xeon).", "r²SCAN single point of a bulk crystal, in VASP (2 atoms): 220 s on 16 vCPUs (AMD EPYC).", "PBEsol bands of a film, in VASP, 2 runs (10 to 11 atoms): 1,177 to 1,628 s each on 16 vCPUs (AMD EPYC).", "PBEsol single point of a film, in VASP, 3 runs (10 to 11 atoms): 291 to 468 s each on 16 vCPUs (AMD EPYC).", "PBEsol single point of a bulk crystal, in VASP (2 atoms): 42 s on 16 vCPUs (AMD EPYC).", "RPBE bands of a film, in VASP, 2 runs (10 to 11 atoms): 776 to 1,156 s each on 16 vCPUs (AMD EPYC).", "RPBE single point of a film, in VASP, 3 runs (10 to 11 atoms): 375 to 470 s each on 16 vCPUs (AMD EPYC).", "RPBE single point of a bulk crystal, in VASP (2 atoms): 80 s on 16 vCPUs (AMD EPYC).", "PBEsol relaxation of a film, in VASP, which ended unfinished (11 atoms): 1,358 s on 16 vCPUs (AMD EPYC).", "r²SCAN relaxation of a molecule, in VASP, 2 runs (2 atoms): 21 to 35 s each on 16 vCPUs (AMD EPYC).", "r²SCAN single point of a molecule, in VASP (2 atoms): 20 s on 16 vCPUs (AMD EPYC).", "PBEsol relaxation of a molecule, in VASP, 2 runs (2 atoms): 8 to 25 s each on 16 vCPUs (AMD EPYC, Intel Xeon).", "PBEsol single point of a molecule, in VASP (2 atoms): 11 s on 16 vCPUs (AMD EPYC).", "RPBE relaxation of a molecule, in VASP, 2 runs (2 atoms): 7 to 18 s each on 16 vCPUs (AMD EPYC, Intel Xeon).", "RPBE single point of a molecule, in VASP (2 atoms): 19 s on 16 vCPUs (AMD EPYC)."]}